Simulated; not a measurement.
{"formula": "Ca3Pt7Zn2", "space_group": "R-3m", "property": "Bader charges", "method": {"name": "r²SCAN, with Bader's analysis of the density", "program": "our DFT code", "known_error": "In our tests on over 100 crystals, our DFT code's and VASP's mean charges of an element differed by 0.01 e in the median, and by about 0.3 e at most, in perchlorates, where our DFT code's match a calculation with all the electrons."}, "notes": ["Sites are numbered by element in the order of the structure's list, and are given only where an element's atoms differ by 0.05 e or more.", "A Bader charge is not an oxidation state: in a salt it's usually smaller, and in an alloy it also counts how the atoms share the space.", "Our own script averages the atoms' charges, and gives any maximum of the density on a bond between two like atoms of a non-metal or metalloid to those atoms.", "Electrons between the atoms, as in an electride, count as an atom's unless the density has a maximum there.", "The values leave out spin–orbit coupling."], "structure": {"cell": {"a": 5.463, "c": 25.269}, "sites": [["Ca", "3a", 0, 0, 0], ["Ca", "6c", 0, 0, 0.1407], ["Pt", "3b", 0, 0, 0.5], ["Pt", "18h", 0.1652, 0.8348, 0.2532], ["Zn", "6c", 0, 0, 0.3339]], "relaxed_in": "r²SCAN", "starting_structure": "a calculated one from the Alexandria database"}, "values": {"mean_charges_e": {"Ca": 1.45, "Pt": -0.75, "Zn": 0.45}, "charges_of_unlike_sites_e": {"Pt1": -0.65, "Pt2": -0.77}, "mean_basin_volumes_Å3": {"Ca": 13.2, "Pt": 21.9, "Zn": 12.2}}, "ground_state": {"method": "r²SCAN", "program": "our DFT code", "energy_above_hull_meV_per_atom": 16, "magnetic_order": "none"}, "run_times": {"this_property": ["Our DFT code, r²SCAN single point with Bader charges (12 atoms, 500 k-points): 26 s on 4 vCPUs (AMD EPYC)."]}}